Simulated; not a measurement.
{"formula": "Pb2MgO2Cl2", "space_group": "C2/m", "property": "band gap", "method": {"name": "HSE06, without phonons or spin–orbit coupling, but for the values that name the coupling", "program": "dft", "known_error": "In our tests on ten halides of Tl or Pb, HSE06 without spin–orbit coupling missed the measured gap by 0.3 eV on average, either way."}, "notes": ["HSE06's band edges were sought on its k-mesh, at points where the ground state's bands lie at or near their edges, and where its own levels pointed to a narrower gap. So a place that symmetry doesn't fix is usually taken from those bands, and is only rough.", "The change that spin–orbit coupling makes to the gap is from HSE06 made self-consistent with it.", "In our tests on five halides of Tl or Pb, HSE06's gap with the coupling was 0.4 to 1.0 eV narrower than the measured one.", "Coordinates of k are in the reciprocal axes of the conventional cell."], "structure": {"cell": {"a": 11.934, "b": 3.697, "c": 7.618, "beta": 123.3}, "sites": [["Pb", "4i", 0.1852, 0, 0.7598], ["Mg", "2a", 0, 0, 0], ["O", "4i", 0.1839, 0, 0.0614], ["Cl", "4i", 0.4342, 0, 0.7222]], "relaxed_in": "r²SCAN+rVV10", "starting_structure": "a calculated one from the Open Quantum Materials Database"}, "values": {"band_gap_eV": 3.65, "gap_type": "indirect", "valence_top_at": "near k = (0.98, 0.24, −0.48)", "conduction_bottom_at": "near k = (1.08, 0, −0.31)", "least_direct_gap_eV": 3.74, "least_direct_gap_at": "near k = (1.08, 0, −0.31)", "band_gap_with_spin_orbit_eV": 3.49, "least_direct_gap_with_spin_orbit_eV": 3.58}, "ground_state": {"method": "r²SCAN+rVV10", "program": "dft", "energy_above_hull_meV_per_atom": 50, "band_gap_eV": 3.1, "band_gap_with_spin_orbit_eV": 2.93, "magnetic_order": "none"}, "run_times": {"this_property": ["HSE06 single point with band energies, 2 runs (7 atoms): 5 s (45 k-points, bands at 9 k-points) and 11 s (36 k-points, bands at 4 k-points) on 16 vCPUs.", "HSE06+SOC single point with band energies (7 atoms, 36 k-points, bands at 4 k-points): 70 s on 16 vCPUs (Intel Xeon).", "Together these used 23 vCPU-minutes."]}}